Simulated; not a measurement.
{"formula": "CrMnAlB2", "space_group": "Amm2", "property": "Bader charges", "method": {"name": "r²SCAN, with Bader's analysis of the density", "program": "our DFT code", "known_error": "In our tests on over 100 crystals, our DFT code's and VASP's mean charges of an element differed by 0.01 e in the median, and by about 0.3 e at most, in perchlorates, where our DFT code's match a calculation with all the electrons."}, "notes": ["Sites are numbered by element in the order of the structure's list, and are given only where an element's atoms differ by 0.05 e or more.", "A Bader charge is not an oxidation state: in a salt it's usually smaller, and in an alloy it also counts how the atoms share the space.", "Our own script averages the atoms' charges, and gives any maximum of the density on a bond between two like atoms of a non-metal or metalloid to those atoms.", "Electrons between the atoms, as in an electride, count as an atom's unless the density has a maximum there.", "The remaining notes are on the crystal's structure and ground state.", "r²SCAN puts the magnetic metals Cr, Fe and Co too low in energy beside many of their compounds, so one that has been made can seem unstable, most of all where that element is among its competing phases.", "r²SCAN can give a metal moments that are too large, or that the real one lacks, and can choose the wrong order."], "caution": "The crystal's structure or ground state is in some doubt; see the notes after the results.", "structure": {"cell": {"a": 2.948, "b": 2.906, "c": 10.958}, "sites": [["Cr", "2a", 0, 0, 0], ["Mn", "2a", 0, 0, 0.2963], ["Al", "2b", 0.5, 0, 0.6484], ["B", "2b", 0.5, 0, 0.444], ["B", "2b", 0.5, 0, 0.855]], "relaxed_in": "r²SCAN", "starting_structure": "a calculated one from the Open Quantum Materials Database"}, "values": {"mean_charges_e": {"Cr": 0.4, "Mn": 0.18, "Al": 1.64, "B": -1.11}, "charges_of_unlike_sites_e": {"B1": -1.17, "B2": -1.05}, "mean_basin_volumes_Å3": {"Cr": 10.7, "Mn": 11.1, "Al": 7.0, "B": 9.1}}, "ground_state": {"method": "r²SCAN", "program": "our DFT code", "energy_above_hull_meV_per_atom": 7, "magnetic_order": "antiferromagnetic"}, "notes_on_the_results": {"notes": ["The remaining notes are on the crystal's structure and ground state.", "In its magnetic order, a distortion strains the crystal by up to 0.2% and shifts atoms by up to 0.01 Å, which is averaged out in the structure that is given."]}, "run_times": {"this_property": ["Our DFT code, r²SCAN single point with Bader charges (10 atoms, 980 k-points, spin-polarised): 95 s on 16 vCPUs (AMD EPYC)."]}}